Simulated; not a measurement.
{"formula": "Fe2VAl", "space_group": "Fm-3m", "property": "Seebeck coefficient against doping and temperature", "of": {"carriers": "electrons"}, "method": {"name": "Boltzmann equation at a constant relaxation time, on r²SCAN's bands with spin–orbit coupling", "program": "The DFT code and BoltzTraP2 26.3.1", "known_error": "In our tests on six undoped semimetals at 300 K, it had the wrong sign in four, and missed the measured coefficients by 9 to 177 μV/K. In later tests with the DFT code on ScAs and WSi₂, whose bands overlap by over 1 eV, it had the right signs, and missed their small coefficients by up to 7 μV/K. In our tests on 18 doped crystals with gaps under 1 eV in r²SCAN, it missed 76 measured coefficients by 24 μV/K in the median, and nine in ten by under 100."}, "notes": ["BoltzTraP2 interpolated the bands from 72 k-points that symmetry leaves distinct, and misses further points near the edges by about 1 meV.", "The undoped values hang on the gap, and the coefficient above all on the assumption that electrons and holes have the same relaxation time.", "Each mass is that of one parabolic band with as many electrons and the same conductivity or Seebeck coefficient. Those are of the electrons alone, and count the undoped crystal's own among them.", "While one sign of carrier conducts, the coefficient depends on how the relaxation time changes with energy, and not on its length. The second set of values has scattering in proportion to the density of states, which in doped crystals missed measurements by more, nearly always falling short, and sometimes had the wrong sign.", "The highest power factor is sought among the dopings of 10¹⁷ to 10²¹ per cm³ that give the coefficient the carriers' own sign, and leave the Fermi level within 0.5 eV of the gap.", "Doping only moves the Fermi level in the static crystal's bands, which is crude at 10²¹ per cm³. Phonon drag and polarons are left out, and whether the crystal can be so doped or so heated isn't calculated.", "The remaining notes are on the crystal's structure and ground state.", "In an intermetallic compound, boride, carbide or silicide of a transition metal, the gap in r²SCAN can be too wide as well as too narrow."], "caution": "Some of these results are doubtful; see the notes after them.", "values": {"net_doping_per_cm3": [1e+18, 1e+19, 1e+20, 1e+21], "seebeck_coefficient_microvolt_per_K": {"300 K": [-217, -264, -111, -32], "600 K": [-93, -130, -174, -65], "900 K": [-65, -76, -141, -103]}, "seebeck_coefficient_with_scattering_by_density_of_states_microvolt_per_K": {"300 K": [-234, -213, -66, -2], "600 K": [-152, -160, -119, -8], "900 K": [-124, -125, -121, -25]}, "conductivity_over_relaxation_time_1e18_per_ohm_m_s": {"300 K": [0.2, 0.69, 6.0, 39], "600 K": [1.9, 2.0, 5.7, 37], "900 K": [5.4, 5.5, 7.3, 33]}, "undoped_seebeck_coefficient_microvolt_per_K": {"300 K": -152, "600 K": -89, "900 K": -64}, "undoped_seebeck_coefficient_with_scattering_by_density_of_states_microvolt_per_K": {"300 K": -201, "600 K": -151, "900 K": -124}, "undoped_conductivity_over_relaxation_time_1e18_per_ohm_m_s": {"300 K": 0.17, "600 K": 1.9, "900 K": 5.4}, "undoped_carriers_of_each_sign_per_cm3": {"300 K": 1.8e+18, "600 K": 2.3e+19, "900 K": 8e+19}, "fermi_level_above_the_conduction_band_bottom_eV": {"300 K": [-0.05, -0.01, 0.08, 0.31], "600 K": [-0.05, -0.04, 0.05, 0.3], "900 K": [-0.03, -0.02, 0.02, 0.26]}, "conductivity_mass_in_electron_masses": {"300 K": [0.42, 0.42, 0.47, 0.72], "600 K": [0.49, 0.5, 0.52, 0.76], "900 K": [0.6, 0.6, 0.62, 0.87]}, "seebeck_mass_in_electron_masses": {"300 K": [0.84, 0.85, 0.88, 1.1], "600 K": [0.91, 0.91, 0.93, 1.1], "900 K": [1.0, 1.0, 1.0, 1.3]}, "highest_power_factor_over_relaxation_time_1e10_W_per_m_K2_s": {"300 K": 7.6, "600 K": 20, "900 K": 35}, "doping_at_that_power_factor_per_cm3": {"300 K": 6e+19, "600 K": 3e+20, "900 K": 8e+20}, "seebeck_coefficient_at_that_power_factor_microvolt_per_K": {"300 K": -139, "600 K": -126, "900 K": -110}, "gap_of_these_bands_eV": 0.13}, "structure": {"cell": {"a": 5.657}, "sites": [["Fe", "8c", 0.25, 0.25, 0.25], ["V", "4a", 0, 0, 0], ["Al", "4b", 0.5, 0.5, 0.5]], "relaxed_in": "r²SCAN", "starting_structure": "a calculated one from the Materials Project"}, "ground_state": {"method": "r²SCAN", "program": "dft", "energy_above_hull_meV_per_atom": 0, "magnetic_order": "none"}, "notes_on_the_results": {"notes": ["The undoped crystal's own electrons and holes change the coefficient by 10 μV/K or more up to 10¹⁹ per cm³ at 300 K, up to 10²⁰ at 600 K and up to 10²⁰ at 900 K, and the second set's often at heavier doping and lower temperature too. Those values hang on the gap, and on giving electrons and holes the same relaxation time.", "The bands have a gap of 0.13 eV, against a gap of 0.17 eV without spin–orbit coupling. A narrow gap or an overlap can change much with the method, and these results with it.", "Within 0.3 eV of their bottom, the conduction bands have minima at X (3 valleys). Valleys with a barrier of under 15 meV between them count as one."]}, "run_times": {"this_property": ["r²SCAN+SOC single point with band energies, 3 runs (4 atoms, 7×7×7 k-mesh): from 9 s (bands at 35 k-points) to 10 s (bands at 56 k-points) on 4 vCPUs (AMD EPYC), summing to 28 s.", "BoltzTraP2, band interpolation and Boltzmann transport (4 atoms, 7 bands, 72 irreducible k-points): 9 s on 4 vCPUs (Intel Xeon).", "BoltzTraP2, band interpolation and search for valleys (4 atoms, 7 bands, 72 irreducible k-points): 4 s on 4 vCPUs (Intel Xeon).", "Together these used 2.7 vCPU-minutes."]}}